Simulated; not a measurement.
{"formula": "Pd2AgAu3", "space_group": "P4/mmm", "property": "electric field gradients and quadrupole couplings", "method": {"name": "r²SCAN", "program": "our DFT code", "known_error": "These runs use's own PAW data, which differ from the ground state's."}, "notes": ["The gradients are for atoms at rest. Vzz is the tensor's principal value of largest size. A coupling is the size of eQVzz/h, for the isotope's tabulated quadrupole moment Q (Stone, IAEA, INDC(NDS)-0833, 2021). A site's number counts its element's sites in the structure's order.", "Spin–orbit coupling is left out, which can move the gradients at and beside Au. In our tests it moved some heavy elements' by next to nothing, and Bi's in Bi₂Se₃ by over half."], "caution": "Some of these results are doubtful; see the notes after them.", "structure": {"cell": {"a": 2.881, "c": 11.958}, "sites": [["Pd", "2g", 0, 0, 0.3363], ["Ag", "1a", 0, 0, 0], ["Au", "1d", 0.5, 0.5, 0.5], ["Au", "2h", 0.5, 0.5, 0.1731]], "relaxed_in": "r²SCAN", "starting_structure": "a calculated one from the Alexandria database"}, "values": {"sites": {"Pd": {"Vzz_1e21_V_per_m2": -0.64, "asymmetry": 0.0, "isotope": "105Pd", "quadrupole_coupling_size_MHz": 10.3, "highest_NQR_line_MHz": 3.08}, "Ag": {"Vzz_1e21_V_per_m2": -2.44, "asymmetry": 0.0}, "Au1": {"Vzz_1e21_V_per_m2": -1.47, "asymmetry": 0.0, "Vzz_axis": "along c", "isotope": "197Au", "quadrupole_coupling_size_MHz": 19.4, "highest_NQR_line_MHz": 9.72}, "Au2": {"Vzz_1e21_V_per_m2": 3.62, "asymmetry": 0.0, "Vzz_axis": "along c", "isotope": "197Au", "quadrupole_coupling_size_MHz": 47.9, "highest_NQR_line_MHz": 24.0}}}, "ground_state": {"method": "r²SCAN", "program": "our DFT code", "energy_above_hull_meV_per_atom": 22, "magnetic_order": "none"}, "notes_on_the_results": {"notes": ["At Au1, a coarser mesh of k-points changes the gradient by 12%.", "By Löwdin's projections in our DFT code, Au1's d orbitals hold 9.73 electrons, and dxy + dx²−y² − (dxz + dyz)/2 − dz² is −0.01, with z along the axis of Vzz; Au2's d orbitals hold 9.76 electrons, and dxy + dx²−y² − (dxz + dyz)/2 − dz² is −0.01, with z along the axis of Vzz. These counts move charge from anions to cations, so they compare only between sites with like neighbours, and to about 0.03 electron. A positive imbalance makes Vzz more positive, but uneven p orbitals, which aren't counted, often outweigh it.", "The gradient at Pd is what is left of large parts that cancel. In our repeats of gradients over 0.3 × 10²¹ V/m² that passed our other checks, our DFT code's and VASP's sizes differed by over a quarter at 3 of 36 sites of Pd.", "The gradient at Au1 and Au2 is less sure than the known error says. Those of linear gold(I) were 11 to 38% too small, and those of square-planar gold(III) up to 1.9 mm/s off, most of all where the measured one is near zero.", "At Pd and Ag, a coarser mesh of k-points may change the gradient by up to a quarter, or by 0.04 × 10²¹ V/m² where it is small.", "The remaining notes are on the crystal's structure and ground state.", "The crystal lies 22 meV per atom above another structure of this formula, one from Alexandria in space group Fddd."]}, "run_times": {"this_property": ["Our DFT code, r²SCAN single point with electric field gradients (6 atoms, 3,920 k-points): 71 s on 4 vCPUs (Intel Xeon).", "Our DFT code, r²SCAN single point with electric field gradients on a coarser k-mesh as a check (6 atoms, 1,936 k-points): 40 s on 4 vCPUs (Intel Xeon).", "Our DFT code, r²SCAN single point (6 atoms, 864 k-points): 20 s on 4 vCPUs (Intel Xeon).", "Together these used 8.7 vCPU-minutes."]}}